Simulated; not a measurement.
{"formula": "Ni2GeSi", "space_group": "Pmn2_1", "property": "band gap", "method": {"name": "HSE06, without phonons or spin–orbit coupling", "program": "dft", "known_error": "In our tests HSE06 closed several narrow gaps, of up to 0.3 eV, and an optical one of 0.75 eV. A zero can also be false where the real crystal has a lower symmetry."}, "values": {"band_gap_eV": 0.0}, "structure": {"cell": {"a": 3.365, "b": 5.26, "c": 5.691}, "sites": [["Ni", "2a", 0, 0.2319, 0], ["Ni", "2a", 0, 0.7556, 0.1206], ["Ge", "2a", 0, 0.5643, 0.7282], ["Si", "2a", 0, 0.0655, 0.3945]], "relaxed_in": "r²SCAN", "starting_structure": "a calculated one from the Open Quantum Materials Database"}, "ground_state": {"method": "r²SCAN", "program": "dft", "energy_above_hull_meV_per_atom": 36, "band_gap_eV": 0.0, "magnetic_order": "none"}, "run_times": {"this_property": ["HSE06 single point with band energies (8 atoms, 160 k-points, bands at 7 k-points): 1.8 min on 16 vCPUs (AMD EPYC)."]}}